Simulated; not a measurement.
{"formula": "Sc5GeS4", "space_group": "I4/m", "property": "relaxed structure and formation energy", "method": {"name": "r²SCAN", "program": "dft", "known_error": "On compounds other than oxides and halides in our tests, it missed measured formation enthalpies by 0.06 eV per atom and volumes by 1.6% on average. Its competing phases and elements may have used any of our builds. Put on one zero, their energies agreed within 0.13 meV per atom in nine of ten, but about one magnetic run in fifty ended in another state."}, "notes": ["A learned potential took the relaxation's first steps, and DFT finished it. No distortion of lower symmetry was looked for, except any that an order of spins or orbitals brings, so the crystal may be unstable against one.", "The hull is built from a list of measured and predicted phases of these elements, in the same method. Most of those were relaxed by a learned potential and then loosely by DFT, which in a few left the potential's cell as it was.", "In our tests the cohesive energies of 22 transition metals missed by 0.4 eV per atom on average, and a compound carries its elements' errors in proportion.", "The states at the Fermi level are averaged over about 0.1 eV.", "A label such as Sc1 counts that element's sites, in the structure's order.", "The formation energy is relative to hcp Sc (ferromagnetic in r²SCAN, unlike the real metal; the moments lower that metal by about 40 meV per Sc atom), diamond Ge and orthorhombic S₈.", "Our list of phases has no other structure of this formula, so none was compared."], "structure": {"cell": {"a": 8.351, "c": 5.269}, "sites": [["Sc", "2a", 0, 0, 0], ["Sc", "8h", 0.2007, 0.4003, 0], ["Ge", "2b", 0, 0, 0.5], ["S", "8h", 0.0998, 0.6986, 0]], "relaxed_in": "r²SCAN", "before_relaxation": {"source": "a calculated one from the Alexandria database", "space_group": "I4/m", "cell": {"a": 8.365, "c": 5.276}, "sites": [["Sc", "2a", 0, 0, 0], ["Sc", "8h", 0.1991, 0.4001, 0], ["Ge", "2b", 0, 0, 0.5], ["S", "8h", 0.1004, 0.6988, 0]]}}, "values": {"formation_energy_eV_per_atom": -1.905, "energy_above_hull_meV_per_atom": 5, "cohesive_energy_eV_per_atom": 5.49, "band_gap_eV": 0.0, "states_at_fermi_level_per_eV_per_atom": 0.41, "unenhanced_sommerfeld_coefficient_mJ_per_K2_per_mol_of_atoms": 0.96, "density_g_per_cm3": 3.85, "volume_Å3_per_atom": 18.37, "magnetic_order": "none", "dimensions_of_bonding": 3, "is_polar": false, "nearest_neighbours_Å": {"Sc–Ge": 2.63, "Sc–S": 2.63}, "neighbours": {"Sc1": "2 Ge at 2.63 Å and 4 S at 2.65 Å", "Sc2": "5 S (3 at 2.63, 1 at 2.64 and 1 at 2.65 Å) and 1 Ge at 2.63 Å", "Ge": "6 Sc at 2.63 Å [octahedron]", "S": "6 Sc (3 at 2.63, 1 at 2.64 and 2 at 2.65 Å)"}, "shortest_distances_of_other_pairs_Å": {"Sc–Sc": 3.73}, "lowest_mixture_of_other_formulas": [{"formula": "Sc4GeS3", "space_group": "I4/mmm", "share_of_atoms": 0.8, "formation_energy_eV_per_atom": -1.856, "structure_is_from": "Alexandria"}, {"formula": "ScS", "space_group": "P6_3/mmc", "share_of_atoms": 0.2, "formation_energy_eV_per_atom": -2.123, "structure_is_by_analogy": true}], "energy_above_that_mixture_meV_per_atom": 5}, "notes_on_the_results": {"notes": ["Through its 4 S, Sc1 shares edges with 4 Sc, and corners with 12 Sc (Sc–S–Sc 90 to 180°). Through its 5 S, Sc2 shares edges with 8 Sc, and corners with 9 Sc (Sc–S–Sc 90 to 180°). That count leaves out Ge.", "The relaxed crystal is itself among the listed phases, one from Alexandria.", "No lower state came from starting with parallel or opposed spins."]}, "run_times": {"relaxation_and_ground_state": ["The learned potential PET-MAD, first guess at the structure, which DFT may not use (10 atoms): 13 s on 4 vCPUs (AMD EPYC).", "r²SCAN single point, 7 runs (10 atoms): from 8 s (45 k-points, spin-polarised) to 14 s (500 k-points) on 4 vCPUs (AMD EPYC), summing to 69 s.", "r²SCAN single point, 6 runs (spin-polarised, light settings): from 9 s (10 atoms, 180 k-points) to 27 s (20 atoms, 128 k-points) on 16 vCPUs (AMD EPYC), summing to 80 s.", "r²SCAN relaxation (10 atoms, 256 k-points, 5 steps): 9 s on 16 vCPUs (Intel Xeon).", "r²SCAN single point with band energies (10 atoms, 256 k-points, bands at 191 k-points): 10 s on 16 vCPUs (AMD EPYC).", "Together these used 32 vCPU-minutes."]}}